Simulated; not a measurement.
{"formula": "Sc2I2Cl", "space_group": "C2/m", "property": "electric field gradients and quadrupole couplings", "method": {"name": "r²SCAN+rVV10", "program": "dft", "known_error": "In our tests on 74 crystals, 83 quadrupole couplings of various elements lay typically 10% from the measured ones, and within 25% four times in five, though small ones can be far off."}, "notes": ["The gradients are for atoms at rest. Vzz is the tensor's principal value of largest size. A coupling is the size of eQVzz/h, for the isotope's tabulated quadrupole moment Q (Stone, IAEA, INDC(NDS)-0833, 2021). A site's number counts its element's sites in the structure's order.", "Spin–orbit coupling is left out, which can move the gradients at and beside I. In our tests it moved some heavy elements' by next to nothing, and Bi's in Bi₂Se₃ by over half."], "caution": "The crystal's structure or ground state is in some doubt; see the notes after the results.", "structure": {"cell": {"a": 17.217, "b": 3.77, "c": 10.749, "beta": 116.21}, "sites": [["Sc", "4i", 0.0535, 0, 0.2385], ["Sc", "4i", 0.4084, 0, -0.0168], ["I", "4i", 0.128, 0, 0.8317], ["I", "4i", 0.3872, 0, 0.5394], ["Cl", "4i", 0.183, 0, 0.1931]], "relaxed_in": "r²SCAN+rVV10", "starting_structure": "a calculated one from the Open Quantum Materials Database"}, "values": {"sites": {"Sc1": {"Vzz_1e21_V_per_m2": 2.94, "asymmetry": 0.22, "isotope": "45Sc", "quadrupole_coupling_size_MHz": 15.6, "highest_NQR_line_MHz": 3.33}, "Sc2": {"Vzz_1e21_V_per_m2": -0.7, "asymmetry": 0.61, "isotope": "45Sc", "quadrupole_coupling_size_MHz": 3.73, "highest_NQR_line_MHz": 0.768}, "I1": {"Vzz_1e21_V_per_m2": 14.1, "asymmetry": 0.08, "isotope": "127I", "quadrupole_coupling_size_MHz": 235, "highest_NQR_line_MHz": 70.4}, "I2": {"Vzz_1e21_V_per_m2": -8.67, "asymmetry": 0.59, "isotope": "127I", "quadrupole_coupling_size_MHz": 144, "highest_NQR_line_MHz": 40.8}, "Cl": {"Vzz_1e21_V_per_m2": -2.45, "asymmetry": 0.32, "Vzz_axis": "at 62° to its shortest bond (to Sc)", "isotope": "35Cl", "quadrupole_coupling_size_MHz": 4.83, "highest_NQR_line_MHz": 2.46}}}, "ground_state": {"method": "r²SCAN+rVV10", "program": "dft", "energy_above_hull_meV_per_atom": 6, "magnetic_order": "none"}, "notes_on_the_results": {"notes": ["By Löwdin's projections, Cl's p orbital along the axis of Vzz holds 1.84 electrons, and the two across it 1.81 each on average. These counts move charge from anions to cations, so they compare only between sites with like neighbours, and to about 0.03 electron. In our tests an imbalance of under 0.2 electron followed the gradient poorly.", "The remaining notes are on the crystal's structure and ground state.", "The crystal's relaxation moved far from the starting structure.", "At its size, the gap in r²SCAN+rVV10 is typically 20 to 40% too narrow, by our tests, and can be under half the real one."]}, "run_times": {"this_property": ["r²SCAN+rVV10 single point with electric field gradients (10 atoms, 120 k-points): 37 s on 4 vCPUs (Intel Xeon).", "r²SCAN+rVV10 single point (10 atoms, 120 k-points): 43 s on 4 vCPUs (Intel Xeon).", "Together these used 5.3 vCPU-minutes."]}}